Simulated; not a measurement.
{"formula": "BiCuS2", "space_group": "Pm", "property": "effective masses", "method": {"name": "r²SCAN without spin–orbit coupling or phonons, as the bare bands' conductivity masses, averaged over each edge's carriers at 300 K", "program": "The DFT code and BoltzTraP2 26.3.1"}, "notes": ["A carrier's mass is the harmonic mean over directions.", "The distance to the next band is the least at one k-point, among the states within 0.1 eV of the edge.", "Spin–orbit coupling on its heavy atoms can change the masses markedly.", "Coordinates of k are in the reciprocal axes of the conventional cell.", "The remaining notes are on the crystal's structure and ground state.", "The ground state's two gaps alone don't show whether spin–orbit coupling has inverted the bands.", "r²SCAN puts Cu's and Ag's filled d levels too high, so such a compound's gap is typically 0.6 to 1.1 eV too narrow, and can close."], "caution": "Some of these results are doubtful; see the notes after them.", "values": {"electron_mass_mₑ": 0.46, "electron_masses_by_direction_mₑ": {"at 7° from [10−1]": 0.3, "at 17° from [101]": 0.56, "along b": 0.69}, "electron_density_of_states_mass_mₑ": 0.75, "effective_density_of_conduction_states_at_300_K_per_cm3": 1.6e+19, "conduction_bottom_at": "near k = (0.39, 0.5, −0.16)", "distance_to_the_next_conduction_band_eV": 1.33, "hole_mass_mₑ": 0.81, "hole_masses_by_direction_mₑ": {"at 4° from [10−1]": 0.4, "along b": 1.4, "at 24° from the normal to the bc plane": 1.9}, "hole_density_of_states_mass_mₑ": 1.8, "effective_density_of_valence_states_at_300_K_per_cm3": 5.8e+19, "valence_top_at": "near k = (0.23, 0, −0.23)", "distance_to_the_next_valence_band_eV": 0.23}, "structure": {"cell": {"a": 3.884, "b": 4.037, "c": 5.91, "beta": 105.14}, "sites": [["Bi", "1a", 0, 0, 0], ["Cu", "1b", 0.3584, 0.5, 0.4714], ["S", "1a", 0.4314, 0, 0.656], ["S", "1b", 0.7652, 0.5, 0.2262]], "relaxed_in": "r²SCAN", "starting_structure": "a calculated one from the Alexandria database"}, "ground_state": {"method": "r²SCAN", "program": "dft", "energy_above_hull_meV_per_atom": 55, "magnetic_order": "none"}, "notes_on_the_results": {"notes": ["The gap of these bands, 0.41 eV, is well under HSE06's with spin–orbit coupling, 0.95, so a light band's mass is probably too light.", "The remaining notes are on the crystal's structure and ground state.", "The crystal lies 55 meV per atom above another structure of this formula, a measured one (COD 9003581) in space group Pnma."], "on_the_method": {"known_error": "These bands' gap is far from HSE06's, which our tests don't cover, and a light band's mass can then be off by a factor of two or more."}}, "run_times": {"this_property": ["r²SCAN single point with band energies, 6 runs (4 atoms, 240 k-points): from 7 s (bands at 1 k-point) to 14 s (bands at 320 k-points) on 4 vCPUs (AMD EPYC), summing to 75 s.", "BoltzTraP2, band interpolation and Boltzmann transport (4 atoms, 3 bands, 665 irreducible k-points): 14 s on 4 vCPUs (AMD EPYC).", "Together these used 5.9 vCPU-minutes."]}}